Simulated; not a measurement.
{"material": "amorphous SiO₂/largely crystalline HfO₂ with an oxide layer of Cs, at 3.6×10¹⁴ cations/cm²", "family": "thinner and thicker dipole layers between amorphous silica and largely crystalline hafnia", "design": {"dopant": "Cs", "codopant": null, "share": 50, "cations": 4}, "added_cations_1e14_per_cm2": {"Cs": 3.63}, "method": "Learned potentials made this structure. NEP89 quenched the two films, and PET-MAD relaxed them, and then, with every mass set to 25 u, melted the middle of the stack at 5000 K, held it at 3200 K for 4.5 ps, cooled it to 1400 K in 9 ps and then to 100 K, and relaxed it. r²SCAN at 500 eV (PAW, Γ point, dipole correction) then relaxed it for up to 12 steps, towards 0.12 eV/Å. Atoms tagged 0 stayed where the potentials put them, and those tagged 2 moved as one body. The undoped stacks' and crystalline oxides' values were calculated beforehand in the DFT code, with the same PAW files. A threshold shift is the vacuum step of a blank, which is the same stack with a layer of HfO₂, less this stack's. The blank's layer has as many cations as this one. What HSE06 adds to the blank is taken from a blank with eight. No cell was tested for whether bonds still join the silica to the hafnia.", "check_against_measurements": "At this dose the method failed its check. With La, Al and Y, mean shifts from the blank were 0.165 V off, where predicting no shift gives 0.166, though the three came out in the measured order. From the stack with no layer, which wasn't the check's zero, they were 0.05 V off. The measured values were interpolated or scaled from other doses, and the other elements and quantities are unchecked at this one. No measured shift was compared for Cs.", "limits": "There is no silicon channel, gate metal or fixed charge, and the layer was put at the interface by hand. The potentials have no explicit long-range electrostatics. PET-MAD's energies favour large dipoles more than r²SCAN's do, so it probably exaggerates differences between layers. The slab's free faces can set its gap. The melt's height is fixed by an assumed volume for each oxide, which the added thickness mostly repeats.", "note": "This is one small glass. Its step scatters from glass to glass by 0.6 to 1.2 V, depending on the layer, so only the mean of many is a prediction. A state's shares are as the DFT code divides it among the atoms, and another division would give other shares.", "zero_of_the_shifts": "The blank only adds HfO₂ to HfO₂, which should shift nothing, yet its vacuum step lies 0.21 ± 0.05 V from that of the stack with no layer, for an unknown cause. So the zero of these shifts is unsure by about that much, and those from the blank were mostly more negative than the measured ones.", "threshold_shift_of_all_cells_V": {"mean": -1.535, "standard_error": 0.116, "cells": 126, "mean_from_the_stack_with_no_layer": -1.317}, "r2SCAN": {"vacuum_step_hafnia_less_silica_eV": -1.254, "slab_gap_eV": 4.097, "highest_filled_state_shares": {"Si": 0.05, "O": 0.93, "Hf": 0.0, "Cs": 0.02}, "lowest_empty_state_shares": {"Si": 0.0, "O": 0.39, "Hf": 0.61, "Cs": 0.0}, "threshold_shift_V": -0.186, "largest_force_left_eV_per_angstrom": 0.095, "dopants": {"Cs": {"effective_coordination_number": 6.12, "oxygen_bond_angstrom": 3.199, "share_of_its_oxygens_on_Si": 0.59, "share_of_its_oxygens_on_Hf": 0.5}}, "Si_O_Si_bridges": 47, "oxygens_on_one_Si": 3, "O_O_bonds": 0}, "structure_from_the_learned_potentials": {"cell_angstrom": [10.5, 10.5, 29.0], "elements": "Si Si Si O O Si O Si O O O O O Si O Si O Si O O O Si O O Si O O O O O Si Si Si O Si Si O Si O O O O Si O Si O O O O O Si Si O O O Si Si O O O Si O O Si O O O O O O O O O O Hf O Hf Hf Hf O O Hf O O O O O O Hf Hf O Hf Hf O O Hf Hf O O Hf Hf Hf O O O Hf O Hf O Hf Hf O O O O O Hf O O Hf O O O O O O O O O O Hf O O O O O Hf O O Hf O O O Hf O Cs O Cs Cs Cs", "tags": "011111111000010101011101111100100011001111100111110000000001000010010111211122221121122112212122121221212111221211121122111121211211222121222221111111", "positions_angstrom": [[6.223, 4.49, 6.753], [6.289, 4.374, 9.812], [8.432, 2.481, 10.638], [4.075, 2.823, 12.47], [9.374, 7.683, 13.376], [1.389, 5.666, 11.01], [0.792, 5.105, 9.623], [0.437, 7.218, 13.556], [0.617, 6.013, 12.432], [4.187, 0.811, 6.102], [7.568, 8.087, 6.204], [6.368, 3.982, 8.281], [7.666, 4.291, 6.005], [5.072, 7.095, 12.621], [9.73, 7.758, 7.685], [4.324, 1.202, 12.233], [4.166, 2.169, 8.296], [7.375, 0.736, 12.696], [9.373, 4.705, 7.939], [8.536, 1.845, 12.114], [3.222, 0.29, 13.118], [2.738, 9.251, 12.739], [4.89, 8.663, 6.557], [10.258, 8.784, 11.286], [8.843, 8.616, 12.135], [7.045, 5.765, 10.047], [7.847, 7.91, 11.092], [7.058, 0.15, 11.012], [3.679, 10.112, 8.396], [10.27, 10.38, 7.413], [7.5, 0.195, 9.48], [9.988, 9.17, 8.427], [6.169, 7.696, 7.013], [6.127, 0.39, 8.578], [6.653, 7.327, 10.161], [3.989, 4.286, 11.721], [9.416, 6.224, 5.656], [9.2, 7.764, 6.15], [9.709, 3.409, 10.332], [2.416, 4.514, 11.476], [3.861, 8.147, 13.029], [1.423, 8.56, 13.461], [1.208, 8.601, 10.546], [8.571, 9.499, 9.104], [10.389, 3.931, 8.952], [5.29, 7.442, 11.02], [8.386, 1.552, 9.316], [7.048, 3.319, 10.756], [1.9, 7.137, 10.604], [7.438, 1.456, 14.311], [9.216, 4.729, 6.309], [3.746, 9.859, 6.776], [6.428, 7.874, 8.636], [5.076, 3.48, 6.147], [2.205, 9.547, 6.235], [0.645, 10.102, 6.08], [0.906, 2.618, 6.41], [0.977, 9.071, 9.047], [0.717, 1.18, 5.608], [4.756, 4.36, 10.316], [3.995, 2.358, 6.676], [5.842, 6.102, 6.715], [2.51, 2.918, 6.284], [4.596, 0.791, 9.059], [4.286, 0.956, 10.634], [0.59, 2.769, 8.03], [10.373, 3.712, 5.733], [2.308, 9.544, 11.216], [10.183, 8.895, 5.384], [6.249, 7.208, 13.618], [5.708, 0.784, 12.886], [4.474, 5.502, 12.683], [9.858, 4.59, 21.793], [6.613, 1.034, 17.544], [8.433, 4.858, 17.785], [0.704, 9.017, 16.508], [1.109, 0.455, 22.086], [6.358, 8.364, 23.183], [2.854, 3.117, 23.186], [6.358, 9.838, 21.794], [10.333, 6.225, 17.794], [9.636, 2.028, 19.411], [6.357, 1.865, 21.601], [2.669, 0.411, 17.905], [6.397, 5.423, 17.992], [4.606, 1.82, 23.558], [1.107, 1.826, 23.559], [4.696, 0.594, 19.983], [6.354, 1.802, 19.526], [9.857, 3.119, 23.186], [2.859, 9.84, 21.8], [10.227, 7.294, 19.604], [6.354, 3.116, 23.185], [8.269, 9.222, 16.117], [1.107, 7.074, 23.559], [9.86, 8.368, 23.188], [7.867, 9.86, 17.901], [2.858, 1.868, 21.6], [8.306, 9.884, 12.969], [4.607, 0.454, 22.085], [4.605, 5.702, 22.079], [6.675, 2.276, 15.95], [6.36, 7.114, 21.596], [6.435, 8.586, 18.549], [8.103, 1.821, 23.557], [0.934, 10.009, 18.167], [4.682, 5.854, 19.837], [3.035, 1.652, 19.396], [8.108, 7.071, 23.552], [1.106, 5.707, 22.083], [6.364, 6.853, 19.465], [1.103, 4.268, 23.612], [8.258, 6.102, 19.794], [2.564, 3.342, 18.417], [3.002, 5.646, 17.338], [4.606, 4.262, 23.607], [9.617, 7.691, 16.316], [1.093, 5.775, 20.0], [9.863, 1.87, 21.602], [2.858, 8.366, 23.186], [1.103, 8.66, 19.577], [4.82, 3.026, 19.309], [8.062, 0.568, 19.911], [7.877, 3.146, 19.234], [8.105, 4.263, 23.608], [8.295, 6.206, 16.355], [9.86, 9.84, 21.799], [9.255, 8.49, 18.356], [5.103, 3.438, 16.364], [6.356, 4.587, 21.794], [1.379, 4.932, 18.289], [9.708, 0.69, 17.908], [4.609, 7.069, 23.552], [2.856, 7.117, 21.599], [9.868, 7.12, 21.6], [10.246, 3.653, 18.317], [8.106, 5.702, 22.081], [1.036, 1.08, 19.87], [2.854, 4.59, 21.797], [8.107, 0.452, 22.086], [4.609, 9.51, 23.61], [8.106, 9.512, 23.611], [1.11, 9.516, 23.616], [4.543, 4.544, 18.038], [8.108, 3.446, 16.393], [10.328, 0.778, 14.719], [0.442, 6.622, 15.027], [2.458, 4.247, 14.776], [4.627, 8.444, 16.041], [7.975, 4.972, 13.628]]}, "structure_after_r2SCAN": {"cell_angstrom": [10.5, 10.5, 29.0], "elements": "Si Si Si O O Si O Si O O O O O Si O Si O Si O O O Si O O Si O O O O O Si Si Si O Si Si O Si O O O O Si O Si O O O O O Si Si O O O Si Si O O O Si O O Si O O O O O O O O O O Hf O Hf Hf Hf O O Hf O O O O O O Hf Hf O Hf Hf O O Hf Hf O O Hf Hf Hf O O O Hf O Hf O Hf Hf O O O O O Hf O O Hf O O O O O O O O O O Hf O O O O O Hf O O Hf O O O Hf O Cs O Cs Cs Cs", "tags": "011111111000010101011101111100100011001111100111110000000001000010010111211122221121122112212122121221212111221211121122111121211211222121222221111111", "positions_angstrom": [[6.223, 4.49, 6.753], [6.383, 4.358, 9.815], [8.49, 2.459, 10.675], [4.152, 2.802, 12.468], [9.558, 7.489, 13.322], [1.536, 5.62, 10.854], [0.838, 5.106, 9.51], [0.636, 7.092, 13.422], [0.763, 5.965, 12.242], [4.187, 0.811, 6.102], [7.568, 8.087, 6.204], [6.368, 3.982, 8.281], [7.666, 4.291, 6.005], [5.189, 6.984, 12.647], [9.73, 7.758, 7.685], [4.495, 1.195, 12.248], [4.166, 2.169, 8.296], [7.554, 0.587, 12.694], [9.373, 4.705, 7.939], [8.608, 1.786, 12.136], [3.405, 0.227, 13.084], [2.93, 9.182, 12.703], [4.89, 8.663, 6.557], [10.438, 8.611, 11.259], [9.029, 8.432, 12.09], [7.173, 5.733, 9.96], [7.991, 7.812, 11.04], [7.099, 0.052, 11.037], [3.679, 10.112, 8.396], [10.27, 10.38, 7.413], [7.497, 0.18, 9.496], [9.988, 9.17, 8.427], [6.169, 7.696, 7.013], [6.127, 0.39, 8.578], [6.759, 7.277, 10.134], [4.04, 4.246, 11.691], [9.416, 6.224, 5.656], [9.2, 7.764, 6.15], [9.757, 3.399, 10.346], [2.496, 4.404, 11.294], [4.087, 8.14, 13.062], [1.597, 8.464, 13.39], [1.368, 8.52, 10.482], [8.571, 9.499, 9.104], [10.389, 3.931, 8.952], [5.438, 7.345, 11.06], [8.395, 1.531, 9.36], [7.118, 3.309, 10.783], [2.105, 7.073, 10.435], [7.784, 0.99, 14.404], [9.216, 4.729, 6.309], [3.746, 9.859, 6.776], [6.428, 7.874, 8.636], [5.076, 3.48, 6.147], [2.205, 9.547, 6.235], [0.645, 10.102, 6.08], [0.906, 2.618, 6.41], [0.977, 9.071, 9.047], [0.717, 1.18, 5.608], [4.866, 4.379, 10.335], [3.995, 2.358, 6.676], [5.842, 6.102, 6.715], [2.51, 2.918, 6.284], [4.596, 0.791, 9.059], [4.394, 0.947, 10.649], [0.59, 2.769, 8.03], [10.373, 3.712, 5.733], [2.48, 9.444, 11.176], [10.183, 8.895, 5.384], [6.365, 6.938, 13.664], [5.916, 0.92, 12.918], [4.414, 5.479, 12.682], [11.075, 3.712, 22.041], [7.717, 0.218, 17.792], [9.554, 3.99, 18.015], [1.92, 8.104, 16.804], [2.326, -0.423, 22.334], [7.575, 7.485, 23.431], [4.071, 2.238, 23.433], [7.575, 8.959, 22.042], [11.555, 5.453, 17.993], [10.83, 1.172, 19.645], [7.575, 0.986, 21.848], [3.846, -0.394, 18.13], [7.544, 4.543, 18.278], [5.823, 0.942, 23.806], [2.325, 0.947, 23.806], [5.898, -0.264, 20.231], [7.536, 0.975, 19.779], [11.075, 2.24, 23.434], [4.076, 8.962, 22.048], [11.424, 6.468, 19.844], [7.572, 2.237, 23.433], [9.408, 8.472, 16.394], [2.325, 6.195, 23.807], [11.078, 7.489, 23.435], [8.973, 9.052, 18.206], [4.075, 0.989, 21.848], [8.513, 9.733, 12.864], [5.825, -0.425, 22.333], [5.823, 4.823, 22.327], [7.555, 1.562, 16.237], [7.578, 6.235, 21.844], [7.59, 7.725, 18.791], [9.321, 0.942, 23.804], [2.107, 9.189, 18.407], [5.864, 5.018, 20.111], [4.24, 0.8, 19.66], [9.326, 6.192, 23.8], [2.324, 4.828, 22.33], [7.559, 5.995, 19.712], [2.321, 3.389, 23.86], [9.456, 5.249, 20.02], [3.732, 2.565, 18.831], [4.082, 4.845, 17.596], [5.824, 3.383, 23.854], [10.715, 6.954, 16.614], [2.25, 4.914, 20.256], [11.081, 0.991, 21.85], [4.076, 7.487, 23.433], [2.31, 7.817, 19.795], [6.012, 2.168, 19.52], [9.255, -0.284, 20.142], [9.075, 2.289, 19.496], [9.323, 3.384, 23.856], [9.431, 5.415, 16.666], [11.077, 8.962, 22.046], [10.386, 7.721, 18.695], [6.085, 2.754, 16.647], [7.574, 3.709, 22.041], [2.497, 4.085, 18.549], [10.89, -0.123, 18.134], [5.826, 6.19, 23.8], [4.074, 6.238, 21.846], [11.086, 6.241, 21.847], [11.381, 2.802, 18.496], [9.324, 4.824, 22.329], [2.232, 0.215, 20.117], [4.072, 3.711, 22.045], [9.325, -0.427, 22.333], [5.827, 8.632, 23.858], [9.324, 8.634, 23.859], [2.327, 8.637, 23.863], [5.614, 3.766, 18.357], [9.112, 2.63, 16.596], [10.758, 0.266, 14.91], [0.897, 6.349, 14.804], [2.97, 4.168, 14.948], [5.369, 7.934, 16.323], [8.186, 4.767, 13.979]]}, "run_times": ["melt and quench of 2 cells with the learned potential PET-MAD, 64 runs (150 atoms): 2,106 to 4,467 s each on 4 vCPUs (AMD EPYC, Intel Xeon).", "r²SCAN relaxation, 127 runs (150 atoms): 109 to 1,030 s each on 16 vCPUs (AMD EPYC, Intel Xeon).", "HSE06 single point, 4 runs (150 atoms): 405 to 669 s each on 16 vCPUs (AMD EPYC, Intel Xeon)."]}